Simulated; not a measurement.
{"formula": "HfRh2Au", "space_group": "P4/mmm", "property": "magnetic ground state among collinear orders", "method": {"name": "r²SCAN", "program": "dft", "known_error": "On metals with no moment on V to Ni or in an f shell in our tests, it told rightly whether a magnet has a net moment or is an antiferromagnet in 4 of 7, gave moments to 7 of 18 that have no magnetic order, and made weak magnets' moments several times too large. Its competing phases and elements may have used any of our builds. Put on one zero, their energies agreed within 0.13 meV per atom in nine of ten, but about one magnetic run in fifty ended in another state."}, "notes": ["The moments are spins alone, and a site's is that within a sphere whose radius is about 0.4 of its atom's shortest bond.", "The values with spin–orbit coupling rest on a further run, with no atom moved and the spins started along c. All the others leave it out."], "caution": "Some of these results are doubtful; see the notes after them.", "values": {"magnetic_order": "ferromagnetic", "kind_of_order_is_decided_in_this_method": false, "net_moment_μB_per_formula_unit": 0.42, "magnetisation_T": 0.078, "site_moments_μB": {"Hf": -0.04, "Rh": 0.23, "Au": 0.06}, "spin_polarisation_at_fermi_level_percent": -32, "with_spin_orbit": {"sizes_of_spin_moments_μB": {"Rh": 0.21}, "net_spin_moment_μB_per_formula_unit": 0.39}, "without_it_on_the_same_k_points": {"sizes_of_spin_moments_μB": {"Rh": 0.23}, "net_spin_moment_μB_per_formula_unit": 0.42}, "list_of_orders": [{"order": "parallel spins", "energy_meV_per_magnetic_atom": 0}, {"order": "no moments", "energy_meV_per_magnetic_atom": 4.1}]}, "structure": {"cell": {"a": 4.076, "c": 3.801}, "sites": [["Hf", "1a", 0, 0, 0], ["Rh", "2e", 0, 0.5, 0.5], ["Au", "1c", 0.5, 0.5, 0]], "relaxed_in": "r²SCAN", "starting_structure": "a calculated one from the Alexandria database"}, "ground_state": {"method": "r²SCAN", "program": "dft", "energy_above_hull_meV_per_atom": 0}, "notes_on_the_results": {"notes": ["By their coarse meshes of k-points, the list's energies can be several meV off.", "The polarisation is averaged over about 0.1 eV, and is negative since it favours the minority spin.", "The magnetic order is undecided, since the lowest states are too close to rank with confidence. One of them has no moments, and the values are for another. DFT often gives a metal weak moments that the real one lacks, so this one's may not be real.", "This is the lowest state found from seven collinear starts. The list's distances and energies, per Rh, are from rougher runs with fewer k-points, on the structure relaxed from parallel spins. With the two compared states relaxed and with the full k-points, the best other state lies 2.5 meV per Rh higher."]}}